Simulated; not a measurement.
{"formula": "Ba2MgPt3Sn4", "space_group": "P-4m2", "property": "relaxed structure and formation energy", "method": {"name": "r²SCAN", "program": "our DFT code", "known_error": "On alloys and other crystals with few anions or none in our tests, it missed measured formation enthalpies by 0.05 eV per atom and volumes by 1.5% on average. Its competing phases and elements may have used any of our builds. Put on one zero, their energies agreed within 0.13 meV per atom in nine of ten, but about one magnetic run in fifty ended in another state."}, "notes": ["A learned potential took the relaxation's first steps, and DFT finished it. No distortion of lower symmetry was looked for, except any that an order of spins or orbitals brings, so the crystal may be unstable against one.", "The values with spin–orbit coupling rest on a further run, with no atom moved. All the others leave it out. In our tests on six compounds, our DFT code and VASP differed by 0.01 eV per atom on average in the coupling's effect on the formation energy.", "The hull is built from a list of measured and predicted phases of these elements, in the same method. Most of those were relaxed by a learned potential and then loosely by DFT, which in a few left the potential's cell as it was.", "In our tests the cohesive energies of 22 transition metals missed by 0.4 eV per atom on average, and a compound carries its elements' errors in proportion.", "The states at the Fermi level are averaged over about 0.1 eV.", "A label such as Pt1 counts that element's sites, in the structure's order.", "The formation energy is relative to bcc Ba, hcp Mg, fcc Pt and grey Sn.", "Our list of phases has no other structure of this formula, so none was compared.", "r²SCAN puts grey tin, the reference for Sn, about 0.1 eV per atom too far below white tin, the metal (against the real difference in Mehl et al., arXiv:2010.07168). So a metal's formation energy can be about 0.1 eV too high for each Sn atom, as our fit to measured intermetallics also finds, with a wide scatter. That changes its energy above the hull only where elemental Sn is a competing phase."], "values": {"formation_energy_eV_per_atom": -0.783, "energy_above_hull_meV_per_atom": 55, "cohesive_energy_eV_per_atom": 4.37, "band_gap_eV": 0.0, "states_at_fermi_level_per_eV_per_atom": 0.45, "unenhanced_sommerfeld_coefficient_mJ_per_K2_per_mol_of_atoms": 1.07, "density_g_per_cm3": 9.02, "volume_Å3_per_atom": 25.03, "magnetic_order": "none", "formation_energy_with_spin_orbit_eV_per_atom": -0.763, "band_gap_with_spin_orbit_eV": 0.0, "states_at_fermi_level_with_spin_orbit_per_eV_per_atom": 0.45, "dimensions_of_bonding": 3, "is_polar": false, "nearest_neighbours_Å": {"Pt–Sn": 2.71, "Mg–Sn": 2.82, "Ba–Sn": 3.58}, "neighbours": {"Ba": "8 Sn (4 at 3.58 and 4 at 3.64 Å), 6 Pt (4 at 3.65 and 2 at 3.68 Å) and 2 Mg at 3.68 Å [1 more Sn at 4.34 Å]", "Mg": "4 Sn at 2.82 Å, 4 Pt at 3.35 Å and 4 Ba at 3.68 Å", "Pt1": "4 Sn at 2.82 Å, 4 Mg at 3.35 Å and 4 Ba at 3.68 Å", "Pt2": "5 Sn (4 at 2.71 and 1 at 2.72 Å) and 4 Ba at 3.65 Å", "Sn1 and Sn2": "4 Pt at 2.71 Å, 4 Sn at 3.35 Å and 4 Ba at 3.64 Å", "Sn3": "3 Pt (1 at 2.72 and 2 at 2.82 Å), 2 Mg at 2.82 Å and 4 Ba at 3.58 Å"}, "lowest_mixture_of_other_formulas": [{"formula": "BaPtSn3", "space_group": "I4mm", "share_of_atoms": 0.5, "formation_energy_eV_per_atom": -0.734, "structure_is_from": "the Materials Project"}, {"formula": "BaPtSn", "space_group": "P2_13", "share_of_atoms": 0.3, "formation_energy_eV_per_atom": -0.963, "structure_is_by_analogy": true}, {"formula": "MgPt", "space_group": "P4/mmm", "share_of_atoms": 0.2, "formation_energy_eV_per_atom": -0.912, "structure_is_by_analogy": true}], "energy_above_that_mixture_meV_per_atom": 55}, "structure": {"cell": {"a": 4.735, "c": 11.164}, "sites": [["Ba", "2g", 0, 0.5, 0.2519], ["Mg", "1a", 0, 0, 0], ["Pt", "1b", 0.5, 0.5, 0], ["Pt", "2g", 0, 0.5, 0.619], ["Sn", "1c", 0.5, 0.5, 0.5], ["Sn", "1d", 0, 0, 0.5], ["Sn", "2g", 0, 0.5, 0.8627]], "relaxed_in": "r²SCAN", "before_relaxation": {"source": "a calculated one from the Alexandria database", "space_group": "P-4m2", "cell": {"a": 4.765, "c": 11.232}, "sites": [["Ba", "2g", 0, 0.5, 0.251], ["Mg", "1a", 0, 0, 0], ["Pt", "1b", 0.5, 0.5, 0], ["Pt", "2g", 0, 0.5, 0.6202], ["Sn", "1c", 0.5, 0.5, 0.5], ["Sn", "1d", 0, 0, 0.5], ["Sn", "2g", 0, 0.5, 0.8624]]}}, "notes_on_the_results": {"notes": ["No lower state came from starting with parallel spins."]}, "run_times": {"relaxation_and_ground_state": ["The learned potential PET-MAD, first guess at the structure, which DFT may not use (10 atoms): 5 s on 4 vCPUs (AMD EPYC).", "Our DFT code, r²SCAN single point, 5 runs (10 atoms): from 17 s (128 k-points, light settings) to 44 s (384 k-points) on 4 vCPUs (Intel Xeon), summing to 2.6 min.", "Our DFT code, r²SCAN relaxation (10 atoms, 144 k-points, 4 steps): 38 s on 4 vCPUs (Intel Xeon).", "Our DFT code, r²SCAN single point with band energies (10 atoms, 196 k-points, bands at 101 k-points): 8 s on 16 vCPUs (AMD EPYC).", "Our DFT code, r²SCAN single point with density of states (10 atoms, 72 k-points, 576-point k-mesh for the density of states): 46 s on 4 vCPUs (Intel Xeon).", "Our DFT code, r²SCAN+SOC single point with density of states (10 atoms, 72 k-points, 576-point k-mesh for the density of states): 40 s on 16 vCPUs (Intel Xeon).", "Together these used 29 vCPU-minutes."]}}